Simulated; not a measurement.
{"formula": "Zr2Rh3Al9", "space_group": "C2/c", "property": "Bader charges", "method": {"name": "r²SCAN, with Bader's analysis of the density", "program": "our DFT code", "known_error": "In our tests on over 100 crystals, our DFT code's and VASP's mean charges of an element differed by 0.01 e in the median, and by about 0.3 e at most, in perchlorates, where our DFT code's match a calculation with all the electrons."}, "notes": ["Sites are numbered by element in the order of the structure's list, and are given only where an element's atoms differ by 0.05 e or more.", "A Bader charge is not an oxidation state: in a salt it's usually smaller, and in an alloy it also counts how the atoms share the space.", "Our own script averages the atoms' charges, and gives any maximum of the density on a bond between two like atoms of a non-metal or metalloid to those atoms.", "Electrons between the atoms, as in an electride, count as an atom's unless the density has a maximum there."], "caution": "The crystal's structure or ground state is in some doubt; see the notes after the results.", "values": {"mean_charges_e": {"Zr": 1.31, "Rh": -4.59, "Al": 1.24}, "charges_of_unlike_sites_e": {"Al1": 1.02, "Al2": 1.35, "Al3": 1.41, "Al4": 0.97, "Al5": 1.34}, "mean_basin_volumes_Å3": {"Zr": 15.9, "Rh": 33.7, "Al": 9.6}}, "structure": {"cell": {"a": 12.884, "b": 7.416, "c": 10.139, "beta": 114.94}, "sites": [["Zr", "8f", 0.1695, 0.0839, 0.2498], ["Rh", "4c", 0.25, 0.25, 0], ["Rh", "8f", 0.0864, 0.2405, 0.5], ["Al", "4e", 0, 0.3641, 0.25], ["Al", "8f", 0.0583, 0.0806, 0.9241], ["Al", "8f", 0.1031, 0.4148, 0.0577], ["Al", "8f", 0.107, 0.3114, 0.7477], ["Al", "8f", 0.226, 0.4155, 0.4261]], "relaxed_in": "r²SCAN", "starting_structure": "a calculated one from the Alexandria database"}, "ground_state": {"method": "r²SCAN", "program": "our DFT code", "energy_above_hull_meV_per_atom": 0, "magnetic_order": "none"}, "notes_on_the_results": {"notes": ["The remaining notes are on the crystal's structure and ground state.", "The ground state's bands, in r²SCAN, touch or overlap only slightly, and that functional can close a real gap."]}, "run_times": {"this_property": ["Our DFT code, r²SCAN single point with Bader charges (28 atoms, 240 k-points): 48 s on 16 vCPUs (AMD EPYC)."]}}